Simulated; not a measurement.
{"formula": "NaCaMnO4", "space_group": "Cmcm", "property": "magnetic ground state among collinear orders", "method": {"name": "r²SCAN+U (U = 1.7 eV on Mn)", "program": "dft", "known_error": "On oxides and halides with a U in our tests, it told rightly whether a magnet has a net moment or is an antiferromagnet in 158 of 184, missed measured ordered moments by 0.3 μB on average, and gave an order to 10 of 11 that really have none. Its competing phases and elements may have used any of our builds. Put on one zero, their energies agreed within 0.13 meV per atom in nine of ten, but about one magnetic run in fifty ended in another state."}, "notes": ["The moments are spins alone, and a site's is that within a sphere whose radius is about 0.4 of its atom's shortest bond.", "A label such as O1 counts that element's sites, in the structure's order.", "In our tests on oxides, the gap in r²SCAN with a U missed measured ones by 0.5 eV on average, and was about as often too wide as too narrow."], "caution": "Some of these results are doubtful; see the notes after them.", "structure": {"cell": {"a": 5.791, "b": 9.189, "c": 7.15}, "sites": [["Na", "4c", 0, 0.3206, 0.25], ["Ca", "4a", 0, 0, 0], ["Mn", "4c", 0, 0.6478, 0.25], ["O", "8f", 0, 0.2477, 0.5599], ["O", "8g", 0.2393, 0.5374, 0.25]], "relaxed_in": "r²SCAN+U (U = 1.7 eV on Mn)", "starting_structure": "a calculated one from the Open Quantum Materials Database"}, "values": {"magnetic_order": "antiferromagnetic", "kind_of_order_is_decided_in_this_method": true, "net_moment_μB_per_formula_unit": 0.0, "site_moments_μB": {"Mn": [1.51, -1.51], "O1": [0.04, -0.04]}, "list_of_orders": [{"order": "the ground state's order (spins opposed in all of the Mn–Mn pairs at 4.49 Å, all at 4.97 Å and none at 5.43 Å)", "energy_meV_per_magnetic_atom": -0.8}, {"order": "spins opposed in all of the Mn–Mn pairs at 4.49 Å, half at 4.97 Å and half at 5.43 Å", "energy_meV_per_magnetic_atom": -0.6}, {"order": "spins opposed in half of the Mn–Mn pairs at 4.49 Å, half at 4.97 Å and none at 5.43 Å", "energy_meV_per_magnetic_atom": -0.4}, {"order": "spins opposed in half of the Mn–Mn pairs at 4.49 Å, half at 4.97 Å and half at 5.43 Å", "energy_meV_per_magnetic_atom": -0.3}, {"order": "parallel spins", "energy_meV_per_magnetic_atom": 0}]}, "ground_state": {"method": "r²SCAN+U", "program": "dft", "energy_above_hull_meV_per_atom": 36}, "notes_on_the_results": {"notes": ["By their coarse meshes of k-points, the list's energies can be several meV off.", "The lowest orders that were compared lie within 1 meV per magnetic atom of each other, so in this method the crystal would order only below about 10 K, if at all, unless other pairs of spins couple more strongly.", "Spins are opposed in all of the Mn–Mn pairs at 4.49 Å and in all at 4.97 Å. The spins form alternating (001) layers, 3.6 Å apart.", "This is the lowest state found from ten collinear starts. The list's distances and energies, per Mn, are from rougher runs with fewer k-points, on the structure relaxed from parallel spins. With the full k-points, and relaxed only where that promised a gain, this state lies 0.8 meV per Mn below parallel spins. Relaxing this order promised next to no gain, so its structure is the one to which the parallel start relaxed. The list leaves out further states, from +0.1 up.", "The electrons with a U may settle in several states, and this is the lowest that a search found in this cell."]}}